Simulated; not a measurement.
{"formula": "PbBPO5", "space_group": "P3_121", "property": "orbital make-up of the electronic states", "method": {"name": "r²SCAN, with Löwdin's projections of the states", "program": "our DFT code", "known_error": "In our tests on 61 crystals, our DFT code and VASP agreed within 0.05 eV on a centre and 1 point on a share nine times in ten, but another choice of orbitals often changes a share by 10 to 60% of itself, and typically moves a centre by 0.1 eV, or by 0.3 for an early metal's d and 0.7 for a metal's p."}, "notes": ["Our DFT code projects the states on free atoms' orbitals, made orthogonal by Löwdin's method, and our own script averages over energy, so counts and shares are approximate.", "A shell's centre is the mean energy of the middle 80% of its filled states, over all its element's atoms, and its marks are the means around their 10% and 90% points. Its count includes its share of the bonds, so a formally empty shell has one too.", "What a shell has below the lowest energy that is counted, as in the 2s bands of N, O and F, is left out, so its count can be short.", "Energies are from the valence-band top, and states are counted down to −12 eV, or −17 for Pb 6s. A shell may have gaps between its marks, so its centre is a mean and needn't be a level. Weight in a distant band can pull a mark far out, and the centre too.", "The shares of the highest filled and the lowest empty state are means over any states that are degenerate with them. Those within 0.3 eV can differ, since a flatter band nearby can outweigh that state.", "The rest of the states lies in shells that aren't named, such as most elements' outer s, or in no orbital, as between the atoms.", "These states are calculated without spin–orbit coupling, which would split Pb 6p.", "The remaining notes are on the crystal's structure and ground state.", "The gap in r²SCAN is typically 20 to 30% too narrow, by our tests.", "With spin–orbit coupling a gap in r²SCAN is usually too narrow, so it needn't be nearer the real one than the gap without."], "values": {"filled_shells": {"Pb 6s": {"electrons_per_atom": 1.9, "centre_eV": -4.77, "lower_mark_eV": -7.3, "upper_mark_eV": -0.6}, "Pb 6p": {"electrons_per_atom": 0.7, "centre_eV": -3.63, "lower_mark_eV": -6.1, "upper_mark_eV": -1.6}, "B 2p": {"electrons_per_atom": 1.1, "centre_eV": -6.44, "lower_mark_eV": -8.8, "upper_mark_eV": -3.1}, "P 3p": {"electrons_per_atom": 1.1, "centre_eV": -5.39, "lower_mark_eV": -8.6, "upper_mark_eV": -2.2}, "O 2p": {"electrons_per_atom": 5.0, "centre_eV": -3.22, "lower_mark_eV": -7.6, "upper_mark_eV": -0.7}}, "shares_within_0.3_eV_of_the_valence_band_top_percent": {"O 2p": 89, "Pb 6s": 8, "Pb 6p": 1, "the rest": 2}, "shares_within_0.3_eV_of_the_conduction_band_bottom_percent": {"Pb 6p": 76, "O 2p": 6, "B 2p": 2, "P 3p": 1, "the rest": 15}, "shares_of_the_highest_filled_state_percent": {"O 2p": 96, "Pb 6s": 1, "Pb 6p": 1, "the rest": 1}, "shares_of_the_lowest_empty_state_percent": {"Pb 6p": 75, "O 2p": 4, "B 2p": 2, "P 3p": 1, "the rest": 17}}, "structure": {"cell": {"a": 6.929, "c": 6.875}, "sites": [["Pb", "3a", 0.3897, 0, "1/3"], ["B", "3a", 0.902, 0, "1/3"], ["P", "3b", 0.4009, 0, "5/6"], ["O", "3b", 0.9564, 0, "5/6"], ["O", "6c", 0.1381, 0.5824, 0.3102], ["O", "6c", 0.1473, 0.3328, 0.0396]], "relaxed_in": "r²SCAN", "starting_structure": "a calculated one from the Materials Project"}, "ground_state": {"method": "r²SCAN", "program": "our DFT code", "energy_above_hull_meV_per_atom": 0, "magnetic_order": "none"}, "run_times": {"this_property": ["Our DFT code, r²SCAN single point with density of states (24 atoms, 4×4×4 k-mesh, 648-point k-mesh for the density of states): 35 s on 16 vCPUs (AMD EPYC)."]}}